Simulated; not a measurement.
{"material": "AlN with Mg on 16.7% of the cation sites and Ta on 8.33% of the cation sites, as a (0001) film at 0% biaxial strain", "wanted": "its permittivity, stiffness and piezoelectric constants", "series": ["AlN with 2n Mg on cation sites and n Ta on cation sites, in a cell of 48 formula units, as a film at 0% strain: the number n changes", "AlN with 8 Mg on cation sites and 4 Ta on cation sites, in a cell of 48 formula units, as a film: the strain changes"], "method": "Plane-wave PAW DFT in our DFT code, at 0 K, in a neutral periodic cell of 48 formula units, Al36Mg8Ta4N48, with a smooth cutoff centred at 570 eV (510 in HSE06). Structures were searched with the learned potential PET-MAD, and relaxed on the forces of r²SCAN+rVV10. The cations are in one fixed quasi-random arrangement. The film is a bulk cell with no surfaces, whose plane is held at this strain from the same composition's stress-free wurtzite phase (positive is tensile). Its height is free. Values in r²SCAN, PBEsol and LDA are each relaxed again in that functional, on its own lattice. Gaps are between the last filled and the first empty level on four k-points that include Γ, after a search for lower electronic states, and HSE06's are on the r²SCAN+rVV10 structures. Optical permittivities and Born charges are by perturbation theory, on k-points that our DFT code refines. The ions' harmonic response, the stiffness and the Berry phases are by finite differences on the k-point (¼, ¼, ¼).", "definitions": "Permittivities are relative and at fixed strain, stiffnesses are at fixed field, and piezoelectric constants are the proper ones. All are those of one domain, with no part from moving walls, hopping defects or a change of phase. Axis 3 is c, from a cation to the anion that it bonds along c, and the tensors are averaged about it. d33f = e33/C33 and e31f = e31 − e33·C13/C33 are a clamped film's, kt² = e33²/(e33² + ε₀·ε33·C33), and the sound speed is the longitudinal one at open circuit. Stiffnesses are the slopes of the stress in the strained state, and C13 is that of σ3. The effective polar frequency is that at which one vibration with all the Born charges' strength would give the ions' part of the permittivity. The shifts are means along axis 3, for a field or a strain along it, and linearity is tested only there. Coordinations are Hoppe's effective ones.", "known_errors": ["Mean errors of r²SCAN+rVV10 against measurements at room temperature, with marks that were set beforehand: undoped wurtzites' stiffness, 5% on 15 values (mark 10%); undoped wurtzites' piezoelectric constants, 17% on 6 values (mark 20%); undoped wurtzites' static permittivity, 8% on 5 values (mark 15%); AlScN's stiffness, 5% on 14 values (mark 10%) and 8% on 6 changes with doping (mark 50%); AlScN's piezoelectric constants e, 10% on 11 values (mark 20%) and 22% on 2 changes with doping (mark 50%); AlScN's piezoelectric constants d, 13% on 7 values (mark 30%); d33 in wurtzite alloys other than AlScN, 57% on 4 values (mark 30%), which misses; their gain in d33, 37% on 6 changes with doping (mark 50%); AlN alloys' coupling, 36% on 7 values (mark 30%) and 65% on 2 changes with doping (mark 50%), which misses; AlN alloys' sound speed, 6% on 5 values (mark 7%) and 20% on 3 changes with doping (mark 50%); AlN alloys' static permittivity, 19% on 8 values (mark 20%); wurtzites' optical permittivity, 12% on 11 values (mark 10%) and 37% on 5 changes with doping (mark 50%), which misses.", "For AlN and its alloys alone, the sizes were off by these amounts: static permittivity −35 to +15% (9 values); constants e −13 to +24% (14 values); constants d −22 to +28% (9 values); coupling −4 to +94% (7 values); stiffness −16 to +14% (19 values); optical permittivity −6 to −3% (3 values).", "Most alloys' measured values are films' or resonators', and laboratories differ by up to about half, so that error may not all be the method's. Strained films, GaN's piezoelectric constants and hosts other than AlN, GaN and ZnO weren't checked against measurements.", "Against denser k-meshes, in three alloys, the semilocal permittivities, stiffnesses and e33 moved by 0.2% at most, and the shears' e by under 2%.", "In 8 polar cells VASP, along our DFT code's patterns of shifts, differed on average by 12.6% in the ions' part of ε33, 1.2% in e33 and 0.3% in C33.", "In 12 nitride alloys, the standard deviation between two or three quasi-random arrangements was 0 to 8% in e33, 1 to 12% in d33f and 0 to 5% in ε33."], "phases": {"wurtzite": {"static_permittivity_33": {"r²SCAN+rVV10": 10.33, "r²SCAN": 10.34, "PBEsol": 11.14, "LDA": 10.9}, "static_permittivity_11": {"r²SCAN+rVV10": 8.48, "r²SCAN": 8.51, "PBEsol": 9.06, "LDA": 8.86}, "optical_permittivity_33": {"r²SCAN+rVV10": 4.82, "r²SCAN": 4.8, "PBEsol": 5.29, "LDA": 5.21}, "optical_permittivity_11": {"r²SCAN+rVV10": 4.57, "r²SCAN": 4.55, "PBEsol": 4.98, "LDA": 4.91}, "e33_C_per_m2": {"r²SCAN+rVV10": 1.81, "r²SCAN": 1.75, "PBEsol": 1.9, "LDA": 2.0}, "e31_C_per_m2": {"r²SCAN+rVV10": -0.57, "r²SCAN": -0.55, "PBEsol": -0.6, "LDA": -0.63}, "e15_C_per_m2": {"r²SCAN+rVV10": -0.28, "r²SCAN": -0.26, "PBEsol": -0.3, "LDA": -0.32}, "d33f_pm_per_V": {"r²SCAN+rVV10": 6.38, "r²SCAN": 6.13, "PBEsol": 7.31, "LDA": 7.42}, "e31f_C_per_m2": {"r²SCAN+rVV10": -1.29, "r²SCAN": -1.22, "PBEsol": -1.41, "LDA": -1.51}, "thickness_coupling_kt2_percent": {"r²SCAN+rVV10": 11.2, "r²SCAN": 10.5, "PBEsol": 12.3, "LDA": 13.3}, "C33_GPa": {"r²SCAN+rVV10": 285, "r²SCAN": 285, "PBEsol": 260, "LDA": 270}, "C11_GPa": {"r²SCAN+rVV10": 340, "r²SCAN": 339, "PBEsol": 316, "LDA": 331}, "C12_GPa": {"r²SCAN+rVV10": 134, "r²SCAN": 131, "PBEsol": 130, "LDA": 138}, "C13_GPa": {"r²SCAN+rVV10": 113, "r²SCAN": 110, "PBEsol": 111, "LDA": 118}, "C44_GPa": {"r²SCAN+rVV10": 104, "r²SCAN": 105, "PBEsol": 95, "LDA": 99}, "sound_speed_along_c_km_per_s": {"r²SCAN+rVV10": 8.92, "r²SCAN": 8.91, "PBEsol": 8.6, "LDA": 8.71}, "gap_eV": {"r²SCAN+rVV10": 2.34, "r²SCAN": 2.35, "PBEsol": 1.99, "LDA": 1.97, "HSE06": 3.17}, "lattice_constants_A": {"r²SCAN+rVV10": [3.18, 5.024], "r²SCAN": [3.184, 5.033], "PBEsol": [3.189, 5.03], "LDA": [3.163, 4.986]}, "what_explains_them_in_r²SCAN+rVV10": {"c_over_a": 1.58, "mean_u": 0.3846, "least_and_most_buckling_of_a_column_A": [0.39, 0.68], "volume_per_cation_site_A3": 21.99, "density_g_per_cm3": 4.029, "by_element": {"Al": {"coordination": 3.9, "bond_A": 1.894, "bader_charge_e": 2.5, "born_charge_11_33_e": [2.59, 2.72], "shift_against_N_pm_per_MV_per_cm": 0.23, "shift_against_N_pm_per_percent_of_strain": 0.94}, "Mg": {"coordination": 3.9, "bond_A": 2.046, "bader_charge_e": 1.7, "born_charge_11_33_e": [1.82, 2.03], "shift_against_N_pm_per_MV_per_cm": 0.28, "shift_against_N_pm_per_percent_of_strain": 1.53}, "Ta": {"coordination": 3.9, "bond_A": 1.943, "bader_charge_e": 2.5, "born_charge_11_33_e": [3.66, 4.24], "shift_against_N_pm_per_MV_per_cm": 0.26, "shift_against_N_pm_per_percent_of_strain": 1.79}, "N": {"coordination": 3.9, "bond_A": 1.917, "bader_charge_e": -2.36, "born_charge_11_33_e": [-2.56, -2.73]}}, "mean_stress_in_the_plane_GPa": 0.0, "effective_polar_frequency_11_33_per_cm": [633, 569], "ions'_part_of_the_permittivity_33": {"linear": 5.51, "between fields of ±1 MV/cm": 5.51}, "with_the_ions_clamped": {"e33_C_per_m2": -0.45, "C33_GPa": 426}, "ions'_part_of_e33_C_per_m2": {"linear": 2.27, "between strains of ±0.5%": 2.26}}}}, "changes": {"from": "AlN with Mg on 16.7% of the cation sites and Ta on 8.33% of the cation sites, stress-free", "the wurtzite phase's static permittivity along c": {"r²SCAN+rVV10": 0.0, "r²SCAN": 0.0, "PBEsol": 0.0, "LDA": 0.0, "methods_agree_on_the_sign": "too close to tell"}, "the wurtzite phase's e33, in C/m²": {"r²SCAN+rVV10": 0.0, "r²SCAN": 0.0, "PBEsol": 0.0, "LDA": 0.0, "methods_agree_on_the_sign": "too close to tell"}, "the wurtzite phase's d33 with its plane clamped, in pm/V": {"r²SCAN+rVV10": 0.0, "r²SCAN": 0.01, "PBEsol": 0.0, "LDA": 0.01, "methods_agree_on_the_sign": "too close to tell"}, "the wurtzite phase's thickness coupling kt², in %": {"r²SCAN+rVV10": 0.0, "r²SCAN": 0.1, "PBEsol": 0.0, "LDA": 0.0, "methods_agree_on_the_sign": "too close to tell"}, "the wurtzite phase's C33, in GPa": {"r²SCAN+rVV10": 0, "r²SCAN": 0, "PBEsol": 0, "LDA": 0, "methods_agree_on_the_sign": "too close to tell"}}, "r²SCAN+rVV10_structure_of_the_wurtzite_phase": {"cell_A": [[9.539, 0.0, 0.0], [0.0, 11.015, 0.0], [0.0, 0.0, 10.047]], "fractional_positions": {"Al": "0.9994 0.0013 0.9975; 0.1609 0.2503 0.0002; 0.9970 0.1648 0.2476; 0.1570 0.4114 0.2516; 0.9975 0.0016 0.5003; 0.1582 0.2528 0.4930; 0.9922 0.1669 0.7523; 0.1562 0.4177 0.7551; 0.9974 0.4999 0.0005; 0.0019 0.6616 0.2545; 0.1629 0.9250 0.2562; 0.9955 0.4960 0.5023; 0.1561 0.7551 0.4984; 0.9918 0.6626 0.7516; 0.1590 0.9224 0.7564; 0.3322 0.1697 0.2592; 0.5032 0.4074 0.2550; 0.5056 0.2494 0.4909; 0.3336 0.4915 0.9996; 0.5062 0.7532 0.9901; 0.5027 0.9304 0.2579; 0.5066 0.7549 0.5008; 0.5069 0.9194 0.7527; 0.8308 0.2468 0.9994; 0.6696 0.1631 0.2520; 0.6714 0.9993 0.4997; 0.8337 0.2501 0.4996; 0.6744 0.1643 0.7508; 0.8341 0.4155 0.7512; 0.6673 0.4983 0.9937; 0.8401 0.7520 0.9910; 0.8360 0.9248 0.2524; 0.6731 0.4926 0.5070; 0.8394 0.7542 0.5032; 0.6773 0.6652 0.7537; 0.8358 0.9184 0.7527", "Mg": "0.1549 0.7554 0.9961; 0.3329 0.9997 0.0016; 0.5059 0.2507 0.0024; 0.3322 0.9984 0.4877; 0.5071 0.4153 0.7543; 0.3311 0.4899 0.4964; 0.6698 0.0002 0.9973; 0.8388 0.4098 0.2490", "Ta": "0.3310 0.1665 0.7385; 0.3297 0.6674 0.2495; 0.3321 0.6678 0.7526; 0.6717 0.6692 0.2447", "N": "0.0005 0.9999 0.1903; 0.1656 0.2483 0.1904; 0.9975 0.1647 0.4389; 0.1505 0.4132 0.4364; 0.9982 0.0037 0.6892; 0.1558 0.2552 0.6872; 0.9993 0.1690 0.9402; 0.1641 0.4167 0.9437; 0.0108 0.5071 0.1869; 0.1636 0.7527 0.2044; 0.9975 0.6640 0.4438; 0.1502 0.9120 0.4413; 0.9989 0.5002 0.6927; 0.1596 0.7516 0.6920; 0.9888 0.6577 0.9355; 0.1560 0.9243 0.9365; 0.3324 0.0022 0.2134; 0.5005 0.2455 0.2085; 0.3294 0.1816 0.4492; 0.5150 0.4149 0.4414; 0.3332 0.9924 0.6982; 0.5064 0.2396 0.6833; 0.3221 0.1773 0.9264; 0.5005 0.4281 0.9545; 0.3312 0.4957 0.1983; 0.4984 0.7570 0.1875; 0.3339 0.6789 0.4419; 0.5150 0.9099 0.4422; 0.3187 0.5044 0.7011; 0.5078 0.7465 0.6891; 0.3403 0.6607 0.9461; 0.5000 0.9056 0.9329; 0.6686 0.9973 0.2034; 0.8328 0.2367 0.1870; 0.6710 0.1637 0.4437; 0.8336 0.4153 0.4519; 0.6705 0.9977 0.6899; 0.8347 0.2512 0.6893; 0.6771 0.1712 0.9309; 0.8337 0.4158 0.9442; 0.6577 0.5060 0.1892; 0.8428 0.7519 0.1899; 0.6700 0.6655 0.4390; 0.8357 0.9149 0.4419; 0.6797 0.5079 0.6926; 0.8342 0.7523 0.6901; 0.6708 0.6678 0.9470; 0.8457 0.9105 0.9376"}}, "run_times": ["one phase's search with PET-MAD, and its r²SCAN+rVV10 relaxations in our DFT code, 2 runs (96 atoms): 186 to 250 s each on 8 vCPUs (AMD EPYC).", "one phase's r²SCAN+rVV10 relaxations in our DFT code as a clamped film, with starts and steps from PET-MAD (96 atoms): 181 s on 8 vCPUs (Intel Xeon).", "r²SCAN+rVV10 relaxations and responses to fields and strains, for 1 phase, in our DFT code (96 atoms): 841 s on 16 vCPUs (Intel Xeon).", "the phases relaxed again in r²SCAN, in our DFT code, with steps from PET-MAD (96 atoms): 112 s on 8 vCPUs (Intel Xeon).", "r²SCAN relaxations and responses to fields and strains, for 1 phase, in our DFT code (96 atoms): 934 s on 16 vCPUs (Intel Xeon).", "the phases relaxed again in PBEsol, in our DFT code, with steps from PET-MAD (96 atoms): 75 s on 8 vCPUs (Intel Xeon).", "PBEsol relaxations and responses to fields and strains, for 1 phase, in our DFT code (96 atoms): 415 s on 16 vCPUs (Intel Xeon).", "the phases relaxed again in LDA, in our DFT code, with steps from PET-MAD (96 atoms): 93 s on 8 vCPUs (Intel Xeon).", "LDA relaxations and responses to fields and strains, for 1 phase, in our DFT code (96 atoms): 534 s on 16 vCPUs (Intel Xeon).", "HSE06 single points in our DFT code, with a search for lower electronic states (96 atoms): 190 s on 16 vCPUs (Intel Xeon)."]}